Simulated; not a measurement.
{"formula": "BaLa2Co3O9", "space_group": "P-3", "property": "Bader charges", "method": {"name": "r²SCAN+U (U = 2.3 eV on Co), with Bader's analysis of the density", "program": "our DFT code", "known_error": "In our tests on over 100 crystals, our DFT code's and VASP's mean charges of an element differed by 0.01 e in the median, and by about 0.3 e at most, in perchlorates, where our DFT code's match a calculation with all the electrons."}, "notes": ["A Bader charge is not an oxidation state: in a salt it's usually smaller, and in an alloy it also counts how the atoms share the space.", "Our own script averages the atoms' charges, and gives any maximum of the density on a bond between two like atoms of a non-metal or metalloid to those atoms.", "Electrons between the atoms, as in an electride, count as an atom's unless the density has a maximum there.", "The remaining notes are on the crystal's structure and ground state.", "r²SCAN+U can choose the wrong magnetic order, or give one to a crystal that really has none.", "With a U, an order of the d orbitals can distort a crystal far more than it really does."], "caution": "The crystal's structure or ground state is in some doubt; see the notes after the results.", "values": {"mean_charges_e": {"Ba": 1.57, "La": 2.18, "Co": 1.58, "O": -1.19}, "mean_basin_volumes_Å3": {"Ba": 19.4, "La": 17.2, "Co": 7.1, "O": 11.0}}, "structure": {"cell": {"a": 5.487, "c": 6.685}, "sites": [["Ba", "1a", 0, 0, 0], ["La", "2d", "1/3", "2/3", 0.3337], ["Co", "1b", 0, 0, 0.5], ["Co", "2d", "1/3", "2/3", 0.8333], ["O", "3e", 0.5, 0, 0], ["O", "6g", 0.1375, 0.3415, 0.6535]], "relaxed_in": "r²SCAN+U (U = 2.3 eV on Co)", "starting_structure": "a calculated one from the Materials Project"}, "ground_state": {"method": "r²SCAN+U", "program": "our DFT code", "energy_above_hull_meV_per_atom": 48, "magnetic_order": "ferromagnetic"}, "notes_on_the_results": {"notes": ["The remaining notes are on the crystal's structure and ground state.", "The crystal's relaxation began in space group C2/m with 30 atoms in the primitive cell, and didn't keep that symmetry, though it ended within 0.03 Å of some that it had lacked.", "The crystal comes out as a metal with its U, which suits insulators: a U favours moments, and an order of charges or orbitals that would open a gap can be missed."]}, "run_times": {"this_property": ["Our DFT code, r²SCAN+U single point with Bader charges (30 atoms, 288 k-points, spin-polarised): 5.2 min on 16 vCPUs (AMD EPYC)."]}}